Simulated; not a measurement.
{"formula": "Mg4NiZn3", "space_group": "P4/mmm", "property": "electric field gradients and quadrupole couplings", "method": {"name": "r²SCAN", "program": "dft", "known_error": "In our tests on 74 crystals, 83 quadrupole couplings of various elements lay typically 10% from the measured ones, and within 25% four times in five, though small ones can be far off."}, "caution": "Some of these results are doubtful; see the notes after them.", "structure": {"cell": {"a": 3.156, "c": 13.117}, "sites": [["Mg", "2g", 0, 0, 0.1087], ["Mg", "2g", 0, 0, 0.3679], ["Ni", "1c", 0.5, 0.5, 0], ["Zn", "1d", 0.5, 0.5, 0.5], ["Zn", "2h", 0.5, 0.5, 0.2345]], "relaxed_in": "r²SCAN", "starting_structure": "a guess, made by putting other elements into a known structure and scaling its cell"}, "values": {"sites": null}, "ground_state": {"method": "r²SCAN", "program": "dft", "energy_above_hull_meV_per_atom": 104, "magnetic_order": "none"}, "notes_on_the_results": {"notes": ["The gradients are for atoms at rest. Vzz is the tensor's principal value of largest size, in 10²¹ V/m², and η its asymmetry. C_Q is the size of eQVzz/h, for ⁶⁷Zn, which has spin 5/2 and Q = +122 mb (Stone, IAEA, INDC(NDS)-0833, 2021). A site's number counts its element's sites in the structure's order. None is given as a value, since a gradient at Zn didn't settle.", "The gradient at Zn1 didn't settle, since its Vzz of about −0.26 changes by 0.14 on a coarser mesh of k-points.", "At Zn2, Vzz = −0.60 along c (towards a neighbouring Ni) and η = 0, so ⁶⁷Zn has C_Q = 1.76 MHz and its highest NQR line at 0.529 MHz. A coarser mesh of k-points changes it by 13%.", "Vzz at other sites: Mg1 +0.33, Mg2 −0.01, Ni +0.44.", "At another element's site that isn't called unsure, a coarser mesh of k-points may change the gradient by up to a quarter, or by 0.04 × 10²¹ V/m² where it is small."]}, "run_times": {"this_property": ["r²SCAN single point with electric field gradients (8 atoms, 3,240 k-points): 16 s on 16 vCPUs (AMD EPYC).", "r²SCAN single point with electric field gradients (8 atoms, 1,452 k-points): 23 s on 4 vCPUs (AMD EPYC).", "Together these used 5.8 vCPU-minutes."]}}